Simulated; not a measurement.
{"property": "core-level binding energies and their shifts (XPS)", "surface": "bare Si(100), with buckled dimers (p(2×2))", "species": "SiCl4 (silicon tetrachloride), after a reaction on the surface. It is split into Cl3Si (bonded to the surface's Si) and Cl (bonded to the surface's Si). Within the adsorbate 1 Si–Cl bond opened.", "structure_from": "r²SCAN+rVV10 in our DFT code relaxed it, after a search with a learned potential. That search was for the whole adsorbate and met this product on the way, so other products may lie lower, and the barrier to it wasn't calculated. In that functional it lies at -2.58 eV from the clean slab and the free adsorbate.", "series": ["Core levels of the products of the adsorption of the chlorosilanes on bare Si(100), with buckled dimers (p(2×2)), changing the number of Cl", "Core levels of the products of the adsorption of the methylchlorosilanes on bare Si(100), with buckled dimers (p(2×2)), changing the number of Cl", "Core levels of the products of the adsorption of the compounds SiX4 on bare Si(100), with buckled dimers (p(2×2)), changing the ligands", "Core levels of the products of the adsorption of the compounds MCl4 on bare Si(100), with buckled dimers (p(2×2)), changing the central atom M", "Core levels of the products of the adsorption of SiCl4 on the bare (100) faces of group IV, changing the crystal", "Core levels of the products of the adsorption of SiCl4 on Si(100), changing how the surface is ended"], "slab": "The slab was cut from the bulk crystal, with 7 atomic layers and an H-capped back. The lowest 2 layers and their H are held. Here its cell has 57 Si, 16 H and 4 Cl in all, on 1.18 nm², which makes 0.85 of the added species per nm². The p(2×2) buckling stands in for the real face's closely related c(4×2).", "definition": "A binding energy is the energy that takes one electron out of that atom's core shell, with the other electrons relaxed and the nuclei held, as in the main line of an X-ray photoelectron spectrum (XPS). It counts from the clean face's vacuum level, with the substrate's own lines held where they are on the clean face, as spectra are aligned in practice. A measured spectrum counts from the sample's Fermi level, and so lies several eV lower, so it's the distances between the lines here, the substrate's included, that compare with one. A shift is this line less the other, so that a positive one is a higher binding energy. Its initial-state part is the change in the depth of the shell's Kohn–Sham level without a hole, and its final-state part is the rest, which is negative where the hole is better screened. Satellites, multiplets and vibrations are left out.", "method": "Plane-wave PAW DFT in VASP 6.6.1, in r²SCAN, HSE06 and PBEsol, all on that one structure, with a cutoff of 450 eV, real-space projectors, Gaussian smearing of 0.05 eV, a shifted 2×2 mesh, and the Coulomb kernel cut off across the vacuum. The PAW files are Si_GW, H and Cl_GW. Each energy is the difference of two self-consistent total energies, with and without the hole (ΔSCF). The hole is spherical and has no spin, and the rest of the core is frozen. The runs have no spin. The electron leaves the slab. Our own classical correction turns the thin slab, with a hole in every cell, into a thick solid with one hole. It treats the hole as a charge in a layered dielectric (after Komsa and Pasquarello, Phys. Rev. Lett. 110, 095505, 2013), whose permittivity is the slab's own answer to a field in r²SCAN. With a hole the bands' fillings are held, with few or no empty bands, so VASP's warnings of too few bands and of their order are expected. The energy is minimised until a step gains under 3 meV, or for at most 16 steps (twice, if those still gain over 30), in PBEsol from the ground state's orbitals, and then in each other functional from the last one's. That aims at the state which grows out of the ground state, though where the hole pulls an empty level down, electrons can drift into it. HSE06 took one point of that mesh, plus r²SCAN's change from there to the whole mesh. Charges are Bader's, from critic2, and count the hole's own. They're only a rough guide to a shift, since a hole makes its atom's basin swell, and the border between two atoms of one element moves easily. So a species' gain of Bader electrons overstates what the hole draws from the slab, most of all where its atom is bonded to the surface. A bond here is a distance within about 0.4 Å of the sum of two covalent radii.", "scale": "The calculation gives only differences, so each functional is made to match one measured line of each element, which no shift depends on: Si 2p3/2 at 107.1 eV in SiH4 gas (our estimate from the 107.3 eV that Ozaki et al., 2016 give for Si 2p, which we take for the doublet's centre); Cl 2p3/2 at 207.39 eV in HCl gas (as given by Beach, 1985).", "known_errors": "Our lab check was on bare and ended faces of Si, Ge, diamond and SiC, small organic molecules on Si and Ge, and bare III–V faces. r²SCAN missed 31 measured shifts between two lines of one element in one sample by 0.12 eV on average, or 25% of their mean size (HSE06 by 0.12 eV and PBEsol by 0.14 eV), and by 0.6 at most, and had the right sign in 24 of the 25 of 0.2 eV or more. It missed 6 distances between lines of unlike elements by 0.17 eV on average, or 0.06% (HSE06 by 0.16 eV and PBEsol by 0.24 eV), and by 0.3 at most. In a change of those from one species or surface to another it missed by 0.23 eV, or 25% of the changes' mean size. That met our own marks. It had no case like this one, with such a species on this sort of substrate, so these values' errors may be larger. On the molecules by which we chose the PAW files, r²SCAN's shifts differed on average from those of all-electron PySCF, whose whole core relaxes, by 0.18 eV for Si (7%; 6 molecules; 0.11 eV in the final-state part alone) and 0.09 eV for Cl (3%; 7 molecules; 0.03 eV in the final-state part alone). In tests on a few insulators and semiconductors, a line moved by 0.03 eV on average and 0.16 at most with the holes twice as far apart, at the same coverage (21 holes, in PBEsol); by 0.03 eV on average and 0.10 at most with a thicker slab (9 holes, in PBEsol); by 0.01 eV on average and 0.08 at most with a finer k-mesh (15 holes, in PBEsol); by 0.03 eV on average and 0.13 at most with a cutoff of 600 eV and exact projectors (9 holes, in r²SCAN). No shift of a surface species from a free molecule was checked against measurements, and such a one also has the error of the face's vacuum level. The lines are for this coverage, and include the field of the species in the other cells. In three PBEsol tests outside metals, a quarter of the coverage moved a line by 0.14 to 0.37 eV, or 14 to 27% of the species' change to the vacuum level. A line also depends on its structure: bonds 0.02 Å shorter moved one molecule's Hf 4f by 0.22 eV.", "substrate": {"about": "Its own lines are of a hole on one atom near the clean slab's middle, which is only 4 Å under its outermost atoms, moved by their initial-state shifts to the mean of that element's atoms there.", "binding_energy_eV": {"Si 2p3/2": {"r²SCAN": 104.24, "HSE06": 104.29, "PBEsol": 104.34}}, "standard_deviation_of_those_atoms'_levels_in_r²SCAN_eV": {"Si": 0.17}, "electronic_permittivity_in_the_slab's_middle_in_r²SCAN": 12.4, "change_of_the_vacuum_level_from_the_clean_face's_in_r²SCAN_eV": 0.23}, "lines": [{"line": "Si 2p3/2", "atom": "Si1", "which_is": "Si in Cl3Si, bonded to 3 Cl, and to Si of the surface", "atoms_like_it_with_itself": 1, "bond_lengths_ang": {"Cl": [2.04, 2.04, 2.06], "surface Si": [2.32]}, "height_over_the_clean_face's_outermost_heavy_atom_ang": 1.8, "binding_energy_eV": {"r²SCAN": 107.37, "HSE06": 107.45, "PBEsol": 107.17}, "shifts": [{"from": "the substrate's own line", "eV": {"r²SCAN": 3.13, "HSE06": 3.15, "PBEsol": 2.83}, "initial-state_part_in_r²SCAN_eV": 2.17, "final-state_part_in_r²SCAN_eV": 0.96}, {"from": "free SiCl4's Si bonded to 4 Cl", "eV": {"r²SCAN": -2.83, "HSE06": -2.83, "PBEsol": -2.82}, "initial-state_part_in_r²SCAN_eV": -0.78, "final-state_part_in_r²SCAN_eV": -2.05}], "in_r²SCAN": {"bader_charge_without_and_with_the_hole_e": [1.82, 1.31], "species'_gain_of_bader_electrons_with_the_hole": 0.52, "correction_for_the_hole's_images_already_included_eV": 2.76}}, {"line": "Cl 2p3/2", "atom": "Cl2", "which_is": "Cl, bonded to Si of the surface", "atoms_like_it_with_itself": 1, "bond_lengths_ang": {"surface Si": [2.08]}, "height_over_the_clean_face's_outermost_heavy_atom_ang": 1.6, "binding_energy_eV": {"r²SCAN": 203.99, "HSE06": 203.93, "PBEsol": 203.93}, "shifts": [{"from": "free SiCl4's Cl bonded to Si", "eV": {"r²SCAN": -2.72, "HSE06": -2.79, "PBEsol": -2.77}, "initial-state_part_in_r²SCAN_eV": -0.56, "final-state_part_in_r²SCAN_eV": -2.16}], "in_r²SCAN": {"bader_charge_without_and_with_the_hole_e": [-0.76, -0.03], "species'_gain_of_bader_electrons_with_the_hole": 0.03, "correction_for_the_hole's_images_already_included_eV": 2.61}}, {"line": "Cl 2p3/2", "atom": "Cl3", "which_is": "Cl in Cl3Si, bonded to Si", "atoms_like_it_with_itself": 3, "bond_lengths_ang": {"Si": [2.04]}, "height_over_the_clean_face's_outermost_heavy_atom_ang": 2.8, "binding_energy_eV": {"r²SCAN": 204.84, "HSE06": 204.8, "PBEsol": 204.73}, "shifts": [{"from": "free SiCl4's Cl bonded to Si", "eV": {"r²SCAN": -1.88, "HSE06": -1.92, "PBEsol": -1.97}, "initial-state_part_in_r²SCAN_eV": -0.16, "final-state_part_in_r²SCAN_eV": -1.72}], "in_r²SCAN": {"bader_charge_without_and_with_the_hole_e": [-0.73, 0.01], "species'_gain_of_bader_electrons_with_the_hole": 0.32, "range_of_the_like_atoms'_initial-state_shifts_from_this_one_eV": [0.0, 0.09], "correction_for_the_hole's_images_already_included_eV": 2.93}}, {"line": "Si 2p3/2", "atom": "Si4", "which_is": "surface Si bonded to 3 Si, and to Cl of the species", "atoms_like_it_with_itself": 1, "bond_lengths_ang": {"Si": [2.36, 2.36, 2.41], "species Cl": [2.08]}, "height_over_the_clean_face's_outermost_heavy_atom_ang": -0.3, "binding_energy_eV": {"r²SCAN": 105.11, "HSE06": 105.17, "PBEsol": 105.12}, "shifts": [{"from": "the substrate's own line", "eV": {"r²SCAN": 0.87, "HSE06": 0.88, "PBEsol": 0.78}, "initial-state_part_in_r²SCAN_eV": 0.65, "final-state_part_in_r²SCAN_eV": 0.22}], "in_r²SCAN": {"bader_charge_without_and_with_the_hole_e": [0.69, -0.5], "correction_for_the_hole's_images_already_included_eV": 2.42}}, {"line": "Si 2p3/2", "atom": "Si5", "which_is": "surface Si bonded to 3 Si, and to Si of the species", "atoms_like_it_with_itself": 1, "bond_lengths_ang": {"Si": [2.35, 2.35, 2.41], "species Si": [2.32]}, "height_over_the_clean_face's_outermost_heavy_atom_ang": -0.3, "binding_energy_eV": {"r²SCAN": 104.47, "HSE06": 104.56, "PBEsol": 104.55}, "shifts": [{"from": "the substrate's own line", "eV": {"r²SCAN": 0.23, "HSE06": 0.27, "PBEsol": 0.21}, "initial-state_part_in_r²SCAN_eV": 0.13, "final-state_part_in_r²SCAN_eV": 0.1}], "in_r²SCAN": {"bader_charge_without_and_with_the_hole_e": [0.44, -1.46], "correction_for_the_hole's_images_already_included_eV": 2.45}}], "agreement_of_the_functionals": {"shifts_whose_sign_they_agree_on": 6, "shifts_whose_sign_they_disagree_on": 0, "their_mean_span": "0.11 eV, or 6% of the shifts' mean size"}, "clean_face's_top_atoms'_binding_energies_in_r²SCAN_eV": ["Si bonded to 3 Si, 0.0 Å deep: 103.74", "Si bonded to 4 Si, 1.5 Å deep: 104.27", "Si bonded to 3 Si, 0.7 Å deep: 104.46"], "structure": {"about": "In Å, with z along the outward normal. The atoms with lines are numbered, and the rest of the species and the slab's nearest atoms follow.", "cell_ang": [[10.872, 0.0, 0.0], [0.0, 10.872, 0.0], [0.0, 0.0, 23.0]], "atoms": ["Si1 0.00 0.00 0.00", "Cl2 2.85 -2.86 -0.17", "Cl3 -0.79 -1.57 1.04", "Si4 2.35 -2.36 -2.12", "Si5 0.65 -0.65 -2.12", "Cl 1.57 0.79 1.03", "Cl -1.45 1.46 -0.13", "Si -1.19 -1.51 -3.32", "Si 1.51 1.18 -3.32", "Si 4.14 -1.32 -3.27", "Si 1.32 -4.14 -3.27", "Si 0.12 -2.83 -4.80", "Si 2.82 -0.13 -4.80", "Si -3.32 3.32 -2.52"]}, "run_times": ["the ground state of a slab in VASP, in PBEsol and then r²SCAN, with its answer to a field (77 atoms): 554 s on 16 vCPUs (AMD EPYC).", "the ground state of a slab in VASP, in PBEsol and then r²SCAN and then HSE06 (77 atoms): 442 s on 16 vCPUs (AMD EPYC).", "a core hole of a slab in VASP, in PBEsol and then r²SCAN, 5 runs (77 atoms): 216 to 405 s each on 16 vCPUs (AMD EPYC, Intel Xeon).", "a core hole of a slab in VASP, in PBEsol and then r²SCAN and then HSE06, 5 runs (77 atoms): 233 to 478 s each on 16 vCPUs (AMD EPYC, Intel Xeon)."]}